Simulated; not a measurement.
{"subject": "A step of wet etching: the Al–P bond of Al(OH)₂(H₂O)–PH₂, attacked in water by HBr, with 3 further water molecules", "context": "The cluster is a free molecule that stands for one site of AlP, with no lattice to hold it. A metal starts with at most four neighbours here, fewer than it has in many solids, and so may react far more easily than its film. Its levels include its uptake of water, which is taken to be fast, so they aren't like for like with a nonmetal's. It can take up only the case's own few waters, which it shares with any second metal, so it may still have too few. The etchant is met in hydrobromic acid. Clusters and etchants are crossed systematically, so this needn't be a workable etch, and one step's rate isn't a film's etch rate.", "cluster_smiles": "[OH][Al:1]([OH])(<-[OH2])[PH2:2]", "etchant_smiles": "[BrH:3]", "numbered_atoms": "1 is the centre, 2 leaves it, and 3 or an atom like it attacks. Protons on N, O, S and halogens are free to move, so the names are of the starting forms.", "total_charge": 0, "method": {"search": "A learned potential (OrbMol-v2), with a correction for the solvent that we fitted to DFT, searched at random for the complexes, intermediates and saddles, with protons passing directly or by way of the other molecules. It kept only paths on which the named etchant breaks the named bond, though a water may bind the centre too, and which leave the cluster's other bonds whole. So an attack by another of the molecules, on another bond or on a capping group may be faster. Most of that search ran on a quicker network that we taught to copy the potential, which then refined the lowest. A second search tried more of the waters on each metal, and other ways of sharing them and their protons, at the minima and saddles of the likelier paths, and a third did so again at those that then seemed to decide the barrier. DFT converged those that seemed clearly lower, and ωB97M-V chose among them. B3LYP-D4 binds each of a metal's ligands about 10 kJ/mol more weakly than ωB97M-V. That, and its liking for H₃O⁺, were then allowed for in choosing those forms, the paths and the side wells. All structures are closed shells, so no path by way of radicals, or of the solid's own electrons and holes, was searched.", "structures_and_vibrations": "B3LYP-D4 in PySCF, in a C-PCM continuum of water with SMD's radii (but at least 2 Å for metals), then converged the lowest candidates, followed each saddle downhill to both its ends by relaxations in short steps, and gave the vibrations, by differences of its forces. Its basis is def2-SVP on H to F, and def2-TZVP on heavier atoms without the main groups' f functions, with diffuse functions on N, chalcogens and halogens. Every structure, vibration and energy here is from DFT or beyond. ", "energies": "Final energies are single points by PySCF, in the def2-TZVPD basis with density fitting, in SMD's continuum of water at 25 °C, with SMD18's radii for Br and I and at least 2 Å for each metal. Elements past Kr have def2's scalar-relativistic core potentials, and there is no other relativity, no spin–orbit coupling and no counterpoise correction. The second continuum is C-PCM, with 1.2 times the van der Waals radii (1.32 Å for H, and at least 2.4 Å for metals) and no surface tensions. The values in a vacuum are on the same structures. There most ions with two or more negative charges don't bind their last electrons, which only the basis holds in. CCSD(T) is a composite estimate of its basis limit in a vacuum, with ωB97M-V's solvation energy added: Hartree–Fock in quadruple zeta, MP2's correlation extrapolated from triple and quadruple zeta (both by PySCF), and Psi4's DLPNO-CCSD(T) less its local MP2 in triple zeta, with its normal cut-offs, but for a tight one on pairs and looser ones on triples. The bases are jun-cc-pV(n+d)Z for H, B to F and Al to Cl, cc-pwCVnZ for the d block, and aug-cc-pwCVnZ less its highest diffuse shell for the heavier p block, with core potentials from Cu on. The d block's outer cores and the heavier p block's d shells are correlated, and other cores are frozen. On 14 small reactions of ours, the local approximation was 0.014 eV (0.6% of their mean size) from canonical CCSD(T) on average, and at most 0.04 eV (3%), and bound every complex a little too weakly.", "charges_and_bond_orders": "Charges, Wiberg's bond orders (both in intrinsic atomic orbitals) and frontier levels are ωB97M-V's in SMD. Atoms are numbered by their lines in that point's own structure, and angles are in degrees.", "free_energies": "A free energy adds to each method's energy the zero-point and thermal terms of a rigid rotor and harmonic oscillator, with Grimme's free-rotor entropy for soft modes, at 1 mol/L. Each state is the lowest arrangement that was found for it, with no symmetry number or entropy of conformers, so values are for one bond. Changes of conformer and of hydrogen bonds, the moves of protons away from an intermediate's centre or within the reactants' and products' complexes, and a metal's uptake of water are all taken to be fast.", "barriers_and_rates": "The barrier is the largest rise in free energy along the path, from the separate reactants, their complex, or any intermediate that is reached before that rise's top. B3LYP-D4, with estimated thermal terms, judges which minima off the path are so reached. But where such a minimum seemed deep enough to raise the barrier, and its way in lay within about 30 kJ/mol of that top, ωB97M-V at 25 °C settles it for all methods. Every method's barrier is along the path that is lowest by ωB97M-V, which needn't be its own lowest. Rates are Eyring's, with no tunnelling or recrossing. The continuum is that of pure water at 25 °C at every temperature, which is a rough stand-in for a hot or concentrated bath, and its own entropy is counted in the energy. Bringing molecules together costs a gas's entropy here, so a barrier from the separate reactants probably grows too fast with temperature, by roughly 15 kJ/mol in 100 K, and these rates give no reliable activation energy."}, "known_errors": "These calculations missed their check against measurements, in every method. On 31 measured rates of molecules in water, ωB97M-V's barriers are 13 kJ/mol (17%) off on average, which is over a hundredfold in rate. It orders 49 of 53 clearly different pairs of molecules' rates rightly, but its differences are about as far off as the measured ones are large. Against 19 etch rates of Si, Ge and their compounds, each taken as one site's barrier, it's 27 kJ/mol (30%) off, and orders only 16 of 21 clear pairs rightly, so it doesn't predict selectivities. Its 22 activation energies are 30 kJ/mol (51%) too low on average. No molecule tested an oxidation, fluoride's attack on Si, or any bond of Si or Ge but Si–O, and nothing tested HfO₂, ZrO₂, a low-k film or any III–V compound but AlN. For metals, ωB97M-V's barriers are 15 kJ/mol (29%) too low on average for eight exchanges on dissolved Al and Ga. Against nine etch rates of metals' oxides they are 44 (54%) too low, and order only 8 of 14 clear pairs rightly. In our own tests, three new searches in place of the one, with an earlier and less thorough way of following them up, moved 102 barriers by 4 kJ/mol (6%) on average, 13 of them by over 10, and by at most 26. Converging and vibrating the structures again in a triple-zeta basis on every atom moved 21 smaller cases' barriers by 1.2 kJ/mol (1.4%) on average, and by at most 4. The forces leave out the grid's response. Adding it, on a finer grid, moved 34 structures' free energies by 0.3 kJ/mol on average (0.4% of a typical barrier), and by at most 3.", "separate_reactants": {"about": "The zero of every level is the cluster alone at 1 mol/L, and the etchant together with its waters at 1 mol/L, each in the continuum. That leaves out the coming together of Br⁻ and H₃O⁺ from a dilute bath, whose free energy is +25 kJ/mol by ωB97M-V at 1 mol/L, from three waters round each. Its metal has taken up no more water there, so the other levels include any that it then binds.", "cluster": {"centre": "Al2", "centre's_charge": 1.37, "centre's_neighbours": [{"atoms": "Al2–P5", "group": "PH₂, which leaves", "length_ang": 2.36, "bond_order": 0.81, "charge": -0.38}, {"atoms": "Al2–O1", "group": "OH", "length_ang": 1.745, "bond_order": 0.64, "charge": -0.99, "hydrogen_bonds_accepted": 0, "angle_from_the_leaving_atom": 114}, {"atoms": "Al2–O3", "group": "OH", "length_ang": 1.744, "bond_order": 0.65, "charge": -0.99, "hydrogen_bonds_accepted": 0, "angle_from_the_leaving_atom": 116}, {"atoms": "Al2–O4", "group": "OH₂", "length_ang": 1.909, "bond_order": 0.35, "charge": -0.7, "hydrogen_bonds_accepted": 0, "angle_from_the_leaving_atom": 111}], "highest_filled_eV": -8.719, "lowest_empty_eV": 0.568}, "etchant_with_its_waters": {"molecules": "Br⁻ + H₃O⁺ + 2 H₂O", "highest_filled_eV": -9.061}}, "mechanism": "binding first: the metal takes a new group, beside its waters or in place of one, and the bond breaks afterwards", "lowest_path_found": [{"point": "the reactants' complex", "molecules": "AlH₇PO₃⁺ + Br⁻ + 3 H₂O", "free_energy_at_25_C_kJ_per_mol": {"ωB97M-V": -20.0, "PBE0-D3(BJ)": -27.5, "r²SCAN-D4": -26.8, "LC-ωPBE-D3(BJ)": -20.1, "ωB97M-V in C-PCM": -29.4}, "energy_without_thermal_terms_by_ωB97M-V_kJ_per_mol": -80.6, "centre": "Al2", "centre's_charge": 1.37, "centre's_neighbours": [{"atoms": "Al2–P5", "group": "PH₂, which leaves", "length_ang": 2.338, "bond_order": 0.89, "charge": -0.33}, {"atoms": "Al2–O1", "group": "OH", "length_ang": 1.747, "bond_order": 0.63, "charge": -0.94, "hydrogen_bonds_accepted": 1, "angle_from_the_leaving_atom": 121}, {"atoms": "Al2–O3", "group": "OH₂", "length_ang": 1.838, "bond_order": 0.44, "charge": -0.75, "hydrogen_bonds_accepted": 0, "angle_from_the_leaving_atom": 109}, {"atoms": "Al2–O4", "group": "OH₂", "length_ang": 1.832, "bond_order": 0.44, "charge": -0.75, "hydrogen_bonds_accepted": 0, "angle_from_the_leaving_atom": 114}]}, {"point": "saddle 1", "what": "Between the two ends of its descents, H20 moves from O8 to P5.", "unstable_mode_per_cm": "1133i", "that_mode_mostly_changes": ["O8–H20", "P5–H20"], "free_energy_at_25_C_kJ_per_mol": {"ωB97M-V": 20.7, "PBE0-D3(BJ)": 3.9, "r²SCAN-D4": 1.8, "LC-ωPBE-D3(BJ)": 10.4, "ωB97M-V in C-PCM": 8.3}, "energy_without_thermal_terms_by_ωB97M-V_kJ_per_mol": -31.4, "centre": "Al2", "centre's_charge": 1.42, "centre's_neighbours": [{"atoms": "Al2–P5", "group": "PH₂, which leaves", "length_ang": 2.38, "bond_order": 0.69, "charge": -0.12}, {"atoms": "Al2–O1", "group": "OH", "length_ang": 1.732, "bond_order": 0.68, "charge": -0.98, "hydrogen_bonds_accepted": 0, "angle_from_the_leaving_atom": 119}, {"atoms": "Al2–O3", "group": "OH", "length_ang": 1.748, "bond_order": 0.62, "charge": -0.94, "hydrogen_bonds_accepted": 1, "angle_from_the_leaving_atom": 104}, {"atoms": "Al2–O4", "group": "OH₂", "length_ang": 1.845, "bond_order": 0.41, "charge": -0.75, "hydrogen_bonds_accepted": 0, "angle_from_the_leaving_atom": 104}], "other_changing_bonds": [{"atoms": "P5–H20", "length_ang": 1.701, "bond_order": 0.53}, {"atoms": "O8–H20", "length_ang": 1.248, "bond_order": 0.39}]}, {"point": "intermediate 1", "what": "an intermediate with the bond whole, and no new group other than water on the metal", "molecules": "AlH₁₁PO₅⁺ + Br⁻ + H₂O", "free_energy_at_25_C_kJ_per_mol": {"ωB97M-V": -84.3, "PBE0-D3(BJ)": -65.9, "r²SCAN-D4": -77.7, "LC-ωPBE-D3(BJ)": -79.9, "ωB97M-V in C-PCM": -94.7}, "energy_without_thermal_terms_by_ωB97M-V_kJ_per_mol": -136.7, "centre": "Al2", "centre's_charge": 1.4, "centre's_neighbours": [{"atoms": "Al2–P5", "group": "PH₃, which leaves", "length_ang": 2.847, "bond_order": 0.3, "charge": 0.17}, {"atoms": "Al2–O1", "group": "OH₂", "length_ang": 1.957, "bond_order": 0.34, "charge": -0.7, "hydrogen_bonds_accepted": 0, "angle_from_the_leaving_atom": 86}, {"atoms": "Al2–O3", "group": "OH₂", "length_ang": 1.931, "bond_order": 0.35, "charge": -0.72, "hydrogen_bonds_accepted": 0, "angle_from_the_leaving_atom": 172}, {"atoms": "Al2–O4", "group": "OH", "length_ang": 1.787, "bond_order": 0.57, "charge": -1.01, "hydrogen_bonds_accepted": 0, "angle_from_the_leaving_atom": 89}, {"atoms": "Al2–O7", "group": "OH₂", "length_ang": 1.975, "bond_order": 0.33, "charge": -0.7, "hydrogen_bonds_accepted": 0, "angle_from_the_leaving_atom": 82}, {"atoms": "Al2–O9", "group": "OH", "length_ang": 1.788, "bond_order": 0.57, "charge": -1.0, "hydrogen_bonds_accepted": 0, "angle_from_the_leaving_atom": 85}]}, {"point": "saddle 2", "what": "Between the two ends of its descents, Al2–Br6 forms.", "unstable_mode_per_cm": "116i", "that_mode_mostly_changes": ["Al2–Br6"], "free_energy_at_25_C_kJ_per_mol": {"ωB97M-V": -43.6, "PBE0-D3(BJ)": -30.6, "r²SCAN-D4": -37.2, "LC-ωPBE-D3(BJ)": -42.7, "ωB97M-V in C-PCM": -61.5}, "energy_without_thermal_terms_by_ωB97M-V_kJ_per_mol": -104.3, "centre": "Al2", "centre's_charge": 1.33, "centre's_neighbours": [{"atoms": "Al2–P5", "group": "PH₃, which leaves", "length_ang": 2.605, "bond_order": 0.44, "charge": 0.22}, {"atoms": "Al2–O1", "group": "OH", "length_ang": 1.764, "bond_order": 0.57, "charge": -0.94, "hydrogen_bonds_accepted": 1, "angle_from_the_leaving_atom": 98}, {"atoms": "Al2–O3", "group": "OH", "length_ang": 1.76, "bond_order": 0.61, "charge": -0.99, "hydrogen_bonds_accepted": 0, "angle_from_the_leaving_atom": 89}, {"atoms": "Al2–O4", "group": "OH₂", "length_ang": 1.928, "bond_order": 0.36, "charge": -0.73, "hydrogen_bonds_accepted": 0, "angle_from_the_leaving_atom": 84}, {"atoms": "Al2–Br6", "group": "Br", "length_ang": 3.213, "bond_order": 0.23, "charge": -0.76, "hydrogen_bonds_accepted": 1, "angle_from_the_leaving_atom": 75}, {"atoms": "Al2–O9", "group": "OH₂", "length_ang": 1.961, "bond_order": 0.34, "charge": -0.7, "hydrogen_bonds_accepted": 0, "angle_from_the_leaving_atom": 164}], "other_imaginary_modes_counted_as_real_per_cm": ["41i"]}, {"point": "intermediate 2", "what": "an intermediate with the bond whole, and a new group other than water on the metal", "molecules": "AlH₇PO₃Br + 3 H₂O", "free_energy_at_25_C_kJ_per_mol": {"ωB97M-V": -57.7, "PBE0-D3(BJ)": -51.3, "r²SCAN-D4": -55.1, "LC-ωPBE-D3(BJ)": -62.5, "ωB97M-V in C-PCM": -70.3}, "energy_without_thermal_terms_by_ωB97M-V_kJ_per_mol": -116.6, "centre": "Al2", "centre's_charge": 1.21, "centre's_neighbours": [{"atoms": "Al2–P5", "group": "PH₃, which leaves", "length_ang": 2.658, "bond_order": 0.4, "charge": 0.21}, {"atoms": "Al2–O1", "group": "OH", "length_ang": 1.766, "bond_order": 0.57, "charge": -0.95, "hydrogen_bonds_accepted": 1, "angle_from_the_leaving_atom": 85}, {"atoms": "Al2–O3", "group": "OH", "length_ang": 1.768, "bond_order": 0.58, "charge": -0.94, "hydrogen_bonds_accepted": 1, "angle_from_the_leaving_atom": 84}, {"atoms": "Al2–O4", "group": "OH₂", "length_ang": 1.94, "bond_order": 0.36, "charge": -0.72, "hydrogen_bonds_accepted": 0, "angle_from_the_leaving_atom": 177}, {"atoms": "Al2–Br6", "group": "Br", "length_ang": 2.384, "bond_order": 0.77, "charge": -0.46, "hydrogen_bonds_accepted": 0, "angle_from_the_leaving_atom": 88}]}, {"point": "saddle 3", "what": "Between the two ends of its descents, Al2–P5 breaks.", "unstable_mode_per_cm": "83i", "that_mode_mostly_changes": ["Al2–P5"], "free_energy_at_25_C_kJ_per_mol": {"ωB97M-V": -61.9, "PBE0-D3(BJ)": -52.2, "r²SCAN-D4": -56.6, "LC-ωPBE-D3(BJ)": -61.4, "ωB97M-V in C-PCM": -74.3}, "energy_without_thermal_terms_by_ωB97M-V_kJ_per_mol": -115.9, "note": "By ωB97M-V, with the thermal terms, it lies under a neighbouring minimum, and so is no barrier from that side.", "centre": "Al2", "centre's_charge": 1.27, "centre's_neighbours": [{"atoms": "Al2–P5", "group": "PH₃, which leaves", "length_ang": 3.016, "bond_order": 0.25, "charge": 0.14}, {"atoms": "Al2–O1", "group": "OH", "length_ang": 1.753, "bond_order": 0.59, "charge": -0.95, "hydrogen_bonds_accepted": 1, "angle_from_the_leaving_atom": 80}, {"atoms": "Al2–O3", "group": "OH", "length_ang": 1.755, "bond_order": 0.6, "charge": -0.94, "hydrogen_bonds_accepted": 1, "angle_from_the_leaving_atom": 78}, {"atoms": "Al2–O4", "group": "OH₂", "length_ang": 1.897, "bond_order": 0.39, "charge": -0.73, "hydrogen_bonds_accepted": 0, "angle_from_the_leaving_atom": 176}, {"atoms": "Al2–Br6", "group": "Br", "length_ang": 2.356, "bond_order": 0.81, "charge": -0.44, "hydrogen_bonds_accepted": 0, "angle_from_the_leaving_atom": 85}]}, {"point": "the products' complex", "molecules": "AlH₄O₃Br + H₃P + 3 H₂O", "free_energy_at_25_C_kJ_per_mol": {"ωB97M-V": -86.4, "PBE0-D3(BJ)": -81.7, "r²SCAN-D4": -86.2, "LC-ωPBE-D3(BJ)": -86.0, "ωB97M-V in C-PCM": -99.8}, "energy_without_thermal_terms_by_ωB97M-V_kJ_per_mol": -130.6, "centre": "Al2", "centre's_charge": 1.36, "centre's_neighbours": [{"atoms": "Al2–P5", "group": "PH₃, which leaves", "length_ang": 4.342, "bond_order": 0, "charge": 0.07}, {"atoms": "Al2–O1", "group": "OH₂", "length_ang": 1.825, "bond_order": 0.44, "charge": -0.76, "hydrogen_bonds_accepted": 0}, {"atoms": "Al2–O3", "group": "OH", "length_ang": 1.746, "bond_order": 0.61, "charge": -0.94, "hydrogen_bonds_accepted": 1}, {"atoms": "Al2–O4", "group": "OH", "length_ang": 1.744, "bond_order": 0.61, "charge": -0.94, "hydrogen_bonds_accepted": 1}, {"atoms": "Al2–Br6", "group": "Br", "length_ang": 2.343, "bond_order": 0.84, "charge": -0.44, "hydrogen_bonds_accepted": 0}], "imaginary_modes_counted_as_real_per_cm": ["26i", "2i"]}], "barrier": {"at_25_C_kJ_per_mol": {"ωB97M-V": 40.8, "PBE0-D3(BJ)": 35.2, "r²SCAN-D4": 40.4, "LC-ωPBE-D3(BJ)": 37.2, "ωB97M-V in C-PCM": 37.7}, "range_over_the_methods_kJ_per_mol": 5.6, "that_range_as_percent_of_ωB97M-V's_barrier": 14, "by_ωB97M-V_it_runs": "from intermediate 1 to saddle 2", "its_parts_by_ωB97M-V_kJ_per_mol": {"energy_in_a_vacuum": 27.8, "the_continuum": 4.6, "zero_point_energy": 3.5, "thermal_enthalpy": -3.9, "minus_T_times_entropy": 8.7}, "the_same_rise_by_the_structures'_B3LYP-D4_kJ_per_mol": 34.0}, "rates": [{"celsius": 25, "barrier_by_ωB97M-V_kJ_per_mol": 40.8, "log10_of_the_rate_per_second_with_1_mol_per_L_of_etchant_with_its_parts_together": {"ωB97M-V": 5.7, "PBE0-D3(BJ)": 6.6, "r²SCAN-D4": 5.7, "LC-ωPBE-D3(BJ)": 6.3, "ωB97M-V in C-PCM": 6.2}}, {"celsius": 80, "barrier_by_ωB97M-V_kJ_per_mol": 42.2, "log10_of_the_rate_per_second_with_1_mol_per_L_of_etchant_with_its_parts_together": {"ωB97M-V": 6.6, "PBE0-D3(BJ)": 7.4, "r²SCAN-D4": 6.7, "LC-ωPBE-D3(BJ)": 7.1, "ωB97M-V in C-PCM": 7.2}}], "other_minima": [{"point": "intermediate 3", "what": "an intermediate with the bond whole, and a new group other than water on the metal", "molecules": "AlH₅PO₂Br + 4 H₂O", "free_energy_at_25_C_kJ_per_mol": {"ωB97M-V": -12.8, "PBE0-D3(BJ)": -20.4, "r²SCAN-D4": -14.8, "LC-ωPBE-D3(BJ)": -18.3, "ωB97M-V in C-PCM": -23.4}, "energy_without_thermal_terms_by_ωB97M-V_kJ_per_mol": -72.9, "centre": "Al2", "centre's_charge": 1.12, "centre's_neighbours": [{"atoms": "Al2–P5", "group": "PH₂, which leaves", "length_ang": 2.348, "bond_order": 0.86, "charge": -0.34}, {"atoms": "Al2–O1", "group": "OH₂", "length_ang": 1.832, "bond_order": 0.45, "charge": -0.77, "hydrogen_bonds_accepted": 0, "angle_from_the_leaving_atom": 108}, {"atoms": "Al2–O3", "group": "OH", "length_ang": 1.768, "bond_order": 0.56, "charge": -0.9, "hydrogen_bonds_accepted": 2, "angle_from_the_leaving_atom": 118}, {"atoms": "Al2–Br6", "group": "Br", "length_ang": 2.357, "bond_order": 0.83, "charge": -0.44, "hydrogen_bonds_accepted": 0, "angle_from_the_leaving_atom": 111}]}], "ways_into_side_wells": [{"from": "the reactants' complex", "to": "intermediate 3", "point": "saddle 4", "what": "Between the two ends of its descents, Al2–Br6 forms.", "unstable_mode_per_cm": "40i", "that_mode_mostly_changes": ["Al2–Br6"], "free_energy_at_25_C_kJ_per_mol": {"ωB97M-V": -7.6, "PBE0-D3(BJ)": -8.6, "r²SCAN-D4": -5.9, "LC-ωPBE-D3(BJ)": -6.0, "ωB97M-V in C-PCM": -20.8}, "energy_without_thermal_terms_by_ωB97M-V_kJ_per_mol": -72.0, "centre": "Al2", "centre's_charge": 1.27, "centre's_neighbours": [{"atoms": "Al2–P5", "group": "PH₂, which leaves", "length_ang": 2.344, "bond_order": 0.87, "charge": -0.33}, {"atoms": "Al2–O1", "group": "OH₂", "length_ang": 1.865, "bond_order": 0.41, "charge": -0.73, "hydrogen_bonds_accepted": 0, "angle_from_the_leaving_atom": 107}, {"atoms": "Al2–O3", "group": "OH", "length_ang": 1.755, "bond_order": 0.61, "charge": -0.94, "hydrogen_bonds_accepted": 1, "angle_from_the_leaving_atom": 120}, {"atoms": "Al2–O4", "group": "OH₂", "length_ang": 1.849, "bond_order": 0.42, "charge": -0.74, "hydrogen_bonds_accepted": 0, "angle_from_the_leaving_atom": 116}, {"atoms": "Al2–Br6", "group": "Br", "length_ang": 3.206, "bond_order": 0.23, "charge": -0.77, "hydrogen_bonds_accepted": 1, "angle_from_the_leaving_atom": 85}]}], "net_reaction": {"about": "That bond's reaction with the neutral reagent, between separate molecules in the continuum with no explicit water, each at 1 mol/L but for water, which is pure. Against eight measured equilibria, ωB97M-V's net reactions are 28 kJ/mol (109%) too favourable for the four in which HF replaces a borate's OH, and 6 (47%) off on average for the rest.", "smiles": "Br + [OH][Al]([OH])(<-[OH2])[PH2] >> P + [OH][Al]([OH])(<-[OH2])[Br]", "free_energy_at_25_C_kJ_per_mol": {"ωB97M-V": -131.5, "PBE0-D3(BJ)": -122.7, "r²SCAN-D4": -128.1, "LC-ωPBE-D3(BJ)": -125.3, "CCSD(T)": -130.0, "ωB97M-V in C-PCM": -131.0}, "energy_without_thermal_terms_by_ωB97M-V_kJ_per_mol": -131.9}, "other_saddles_or_held_points": {"about": "These are the structures' own B3LYP-D4 energies, with no thermal terms, above the reactants' complex. None is on the paths above.", "list": [{"between": ["the products' complex", "intermediate 1"], "is_a_saddle": true, "energy_kJ_per_mol": -7.9, "changing_bonds_ang": ["Al–P 2.49", "Al–Br 3.27"]}, {"between": ["intermediate 3", "intermediate 2"], "is_a_saddle": true, "energy_kJ_per_mol": 61.0, "changing_bonds_ang": ["P–H 1.71", "O–H 1.25"]}]}, "starts_in_the_search": 10061, "series": ["Al(OH)₂(H₂O) bound to an element of group V, in which what changes is the group that leaves", "M(OH)₂(H₂O)–PH₂, in which what changes is the element M", "Al(OH)₂(H₂O)–PH₂ with each etchant"], "structures_ang": {"the separate cluster": ["O 0.101 -1.007 1.812", "Al 0.025 -0.555 0.128", "O 0.577 -1.801 -0.960", "O 1.536 0.599 -0.050", "P -1.968 0.542 -0.502", "H -0.413 -0.489 2.446", "H -0.078 -2.422 -1.308", "H 1.779 0.935 -0.931", "H 1.648 1.335 0.578", "H -1.401 1.230 -1.612", "H -1.808 1.633 0.399"], "the reactants' complex": ["O 2.048 -0.268 -0.209", "Al 0.911 0.684 -1.131", "O 0.094 1.796 0.083", "O -0.340 -0.584 -1.558", "P 1.619 1.954 -2.963", "Br -3.736 -0.336 1.435", "O 0.797 -1.415 1.882", "O -0.757 0.810 2.218", "O -1.252 -2.088 0.213", "H 2.883 0.148 0.048", "H -1.678 0.492 2.051", "H -2.045 -1.633 0.592", "H -1.014 -0.392 -2.230", "H 0.295 2.293 -3.365", "H 1.713 0.832 -3.834", "H -0.210 -0.012 2.277", "H 1.379 -1.045 1.163", "H 1.362 -1.938 2.468", "H -0.290 1.410 0.991", "H -0.472 2.527 -0.216", "H -0.756 -1.233 -0.824", "H -0.553 -2.002 0.909"], "saddle 1": ["O -1.458 -2.292 -2.420", "Al -0.727 -1.320 -1.188", "O -0.208 -2.208 0.226", "O -1.954 -0.085 -0.576", "P 1.174 -0.003 -1.753", "Br 0.421 3.897 0.824", "O 0.683 -0.519 2.117", "O 2.183 1.190 0.735", "O -1.367 1.204 1.501", "H -1.681 -1.893 -3.272", "H 0.393 -1.236 1.485", "H -2.472 0.450 -1.199", "H -1.732 0.498 0.271", "H 0.807 0.938 -2.738", "H 2.091 -0.788 -2.482", "H -0.768 -2.918 0.571", "H 1.702 0.564 1.356", "H 0.926 -0.951 2.949", "H 1.701 2.062 0.802", "H 1.852 0.735 -0.380", "H -0.665 0.626 1.888", "H -0.901 2.048 1.285"], "intermediate 1": ["O 0.923 0.354 -1.002", "Al -0.784 0.300 -0.047", "O -0.090 1.679 1.114", "O -2.240 -0.083 0.916", "P -1.426 -1.886 -1.754", "Br 3.296 -1.266 0.471", "O 0.108 -1.118 0.998", "O 2.441 1.666 1.801", "O -1.420 1.316 -1.374", "H 0.910 0.433 -1.969", "H 0.888 1.690 1.367", "H -3.053 0.342 0.616", "H -0.207 -1.240 1.909", "H -1.390 -3.252 -1.381", "H -2.763 -1.867 -2.217", "H 1.737 -0.145 -0.740", "H -0.809 -2.037 -3.019", "H 1.088 -1.257 0.997", "H 2.941 2.381 1.375", "H 2.829 0.836 1.442", "H -2.382 1.357 -1.436", "H -0.596 1.798 1.934"], "saddle 2": ["O -0.366 -1.337 0.921", "Al -0.628 -0.334 -0.506", "O -1.522 -1.217 -1.738", "O 0.169 1.281 0.183", "P -2.858 0.774 0.261", "Br -1.088 2.093 -2.560", "O 1.969 -1.256 2.228", "O 2.691 0.543 0.386", "O 1.093 -0.711 -1.367", "H -1.033 -1.996 1.150", "H -1.923 -0.671 -2.428", "H 1.159 1.209 0.331", "H 3.514 1.039 0.502", "H -3.895 0.813 -0.691", "H -2.888 2.113 0.703", "H 0.023 1.991 -0.485", "H -3.559 0.172 1.332", "H 1.083 -1.364 1.780", "H 2.614 -0.108 1.137", "H 1.898 -0.297 -0.967", "H 2.397 -2.123 2.159", "H 1.150 -0.615 -2.331"], "intermediate 2": ["O 1.023 0.179 -1.331", "Al -0.311 -0.893 -0.894", "O -1.340 -0.644 0.522", "O 0.866 -2.200 -0.075", "P -1.845 0.988 -1.979", "Br -1.120 -2.406 -2.549", "O -1.095 1.756 1.754", "O 1.592 1.471 1.054", "O 2.078 -1.061 1.916", "H 1.882 -0.253 -1.447", "H -1.207 -1.273 1.246", "H 0.491 -3.051 0.206", "H 1.383 -1.823 0.720", "H -1.834 2.298 -1.449", "H -3.241 0.785 -2.020", "H -1.632 1.304 -3.338", "H -1.537 2.426 1.212", "H -1.258 0.895 1.284", "H 0.687 1.686 1.381", "H 1.422 1.117 0.147", "H 3.037 -1.202 1.953", "H 1.958 -0.098 1.687"], "saddle 3": ["O 0.980 0.172 -1.270", "Al -0.227 -1.016 -0.818", "O -1.338 -0.664 0.494", "O 0.943 -2.248 0.027", "P -1.988 1.094 -2.059", "Br -1.050 -2.425 -2.517", "O -1.086 1.754 1.701", "O 1.624 1.412 1.109", "O 2.150 -1.095 1.974", "H 1.828 -0.184 -1.573", "H -1.294 -1.281 1.240", "H 0.610 -3.116 0.308", "H 1.468 -1.849 0.818", "H -2.054 2.417 -1.554", "H -3.387 0.904 -2.180", "H -1.762 1.455 -3.411", "H -1.470 2.428 1.122", "H -1.244 0.893 1.231", "H 0.720 1.645 1.424", "H 1.452 1.062 0.201", "H 3.112 -1.223 1.990", "H 2.010 -0.133 1.745"], "the products' complex": ["O 0.440 -0.230 -0.913", "Al -0.515 -1.504 -0.022", "O -1.677 -0.614 0.929", "O 0.731 -2.369 0.839", "P -1.337 1.390 -3.152", "Br -1.555 -2.827 -1.653", "O -0.637 1.596 2.124", "O 1.658 1.270 0.683", "O 2.727 -0.899 1.939", "H -0.025 0.299 -1.610", "H -2.326 -1.095 1.460", "H 0.482 -3.126 1.387", "H 2.038 -1.498 1.549", "H -1.185 2.762 -3.474", "H -2.731 1.441 -2.907", "H -1.430 0.926 -4.488", "H -1.170 2.360 1.860", "H -1.085 0.810 1.713", "H 0.889 1.505 1.264", "H 0.981 0.441 -0.300", "H 3.571 -1.214 1.583", "H 2.155 0.576 1.189"], "intermediate 3": ["O -0.763 -1.185 0.533", "Al -1.119 -0.309 -1.036", "O -0.086 1.123 -0.944", "O 1.664 -2.071 0.612", "P -0.766 -1.814 -2.804", "Br -3.389 0.305 -0.879", "O -0.213 2.427 1.444", "O -1.077 0.192 2.690", "O 2.478 0.314 -0.385", "H 0.163 -1.610 0.590", "H -0.084 1.723 -1.704", "H 1.838 -2.768 -0.039", "H 2.079 -1.247 0.240", "H -1.000 -0.843 -3.819", "H 0.648 -1.649 -2.819", "H -2.008 0.272 2.948", "H -0.181 2.024 0.538", "H -0.855 3.150 1.378", "H -0.820 1.084 2.330", "H -0.918 -0.683 1.410", "H 1.578 0.672 -0.590", "H 2.830 0.894 0.307"], "saddle 4": ["O -1.189 0.988 -0.157", "Al -0.146 0.032 -1.372", "O -0.475 -1.620 -0.877", "O 1.460 0.661 -0.705", "P -0.736 0.766 -3.519", "Br 2.256 -1.484 -2.859", "O -0.882 0.294 2.294", "O 1.734 0.941 1.815", "O -0.942 -2.281 1.682", "H -2.097 1.242 -0.391", "H 0.085 -2.268 -1.334", "H 1.608 0.785 0.310", "H 2.203 0.148 -1.096", "H -1.554 1.854 -3.094", "H 0.424 1.567 -3.696", "H -0.739 -2.098 0.721", "H -1.154 0.764 0.840", "H -1.495 0.568 2.993", "H 1.944 1.854 2.068", "H 0.818 0.777 2.148", "H -0.938 -0.704 2.216", "H -0.184 -2.786 2.013"]}, "run_times": ["search by a learned potential (OrbMol-v2) plus a model of solvation, 7 runs (11 to 22 atoms): 80 to 1,363 s each on 16 vCPUs (AMD EPYC).", "convergence of saddles, with the descents to their ends, by B3LYP-D4 in C-PCM water, in PySCF, 7 runs (22 atoms): 363 to 1,356 s each on 8 vCPUs (AMD EPYC, Intel Xeon).", "relaxation of the lowest candidates by B3LYP-D4 in C-PCM water, in PySCF, 7 runs (22 atoms): 91 to 385 s each on 8 vCPUs (AMD EPYC, Intel Xeon).", "vibrations by B3LYP-D4 in C-PCM water, in PySCF, 10 runs (22 atoms): 419 to 705 s each on 16 vCPUs (AMD EPYC, Intel Xeon).", "def2-TZVPD single points in PySCF, in four functionals in SMD water, and in ωB97M-V also in C-PCM and a vacuum, 20 runs (2 to 22 atoms): 16 to 848 s each on 4 vCPUs (AMD EPYC, Intel Xeon).", "relaxation of the lowest candidates by B3LYP-D4 in C-PCM water, in PySCF, 5 runs (2 to 11 atoms): 14 to 306 s each on 4 vCPUs (AMD EPYC).", "vibrations by B3LYP-D4 in C-PCM water, in PySCF, 5 runs (2 to 11 atoms): 7 to 270 s each on 4 vCPUs (AMD EPYC, Intel Xeon).", "search by a learned potential (OrbMol-v2) plus a model of solvation, 3 runs (2 to 9 atoms): 14 to 210 s each on 4 vCPUs (AMD EPYC, Intel Xeon)."]}